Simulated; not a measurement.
{"material": "amorphous SiO₂/largely crystalline HfO₂ with an oxide layer of 75% Na and 25% Mo", "family": "dipole layers between amorphous silica and largely crystalline hafnia", "design": {"dopant": "Na", "codopant": "Mo", "share": 25}, "added_cations_1e14_per_cm2": {"Mo": 1.81, "Na": 5.44}, "method": "Learned potentials made this structure. NEP89 quenched the two films, and PET-MAD relaxed them, and then, with every mass set to 25 u, melted the middle of the stack at 5000 K, held it at 3200 K for 4.5 ps, cooled it to 1400 K in 9 ps and then to 100 K, and relaxed it. r²SCAN at 500 eV (PAW, Γ point, dipole correction) then relaxed it for up to 12 steps, towards 0.12 eV/Å. Atoms tagged 0 stayed where the potentials put them, and those tagged 2 moved as one body. The undoped stacks' and crystalline oxides' values were calculated beforehand in the DFT code, with the same PAW files. A threshold shift is the vacuum step of a blank, which is the same stack with a layer of HfO₂, less this stack's.", "check_against_measurements": "This method missed its check: for six elements, differences between mean shifts were 0.32 V off, where 0.25 was allowed and predicting no change gives 0.44. That supports a large change's direction, and not its size. The other quantities are unchecked. No measured shift was compared for Mo. No measured shift was compared for Na.", "limits": "There is no silicon channel, gate metal or fixed charge, and the layer was put at the interface by hand. The potentials have no explicit long-range electrostatics. PET-MAD's energies favour large dipoles more than r²SCAN's do, so it probably exaggerates differences between layers. The slab's free faces can set its gap. The melt's height is fixed by an assumed volume for each oxide, which the added thickness mostly repeats.", "note": "This is one small glass. Its step scatters from glass to glass by 0.6 to 1.2 V, depending on the layer, so only the mean of many is a prediction. A state's shares are as the DFT code divides it among the atoms, and another division would give other shares.", "zero_of_the_shifts": "The blank only adds HfO₂ to HfO₂, which should shift nothing, yet its vacuum step lies 0.26 ± 0.05 V from that of the stack with no layer, for an unknown cause. So the zero of these shifts is unsure by about that much, and those from the blank were mostly more negative than the measured ones.", "threshold_shift_of_all_cells_V": {"mean": -1.388, "standard_error": 0.07, "cells": 127, "mean_from_the_stack_with_no_layer": -1.122}, "r2SCAN": {"vacuum_step_hafnia_less_silica_eV": -1.207, "slab_gap_eV": 1.86, "highest_filled_state_shares": {"Si": 0.05, "O": 0.94, "Hf": 0.0, "Na": 0.02, "Mo": 0.0}, "lowest_empty_state_shares": {"Si": 0.02, "O": 0.39, "Hf": 0.02, "Na": 0.0, "Mo": 0.58}, "threshold_shift_V": -0.487, "largest_force_left_eV_per_angstrom": 0.445, "dopants": {"Mo": {"effective_coordination_number": 4.01, "oxygen_bond_angstrom": 1.795, "share_of_its_oxygens_on_Si": 0.33, "share_of_its_oxygens_on_Hf": 0.44}, "Na": {"effective_coordination_number": 4.44, "oxygen_bond_angstrom": 2.379, "share_of_its_oxygens_on_Si": 0.52, "share_of_its_oxygens_on_Hf": 0.52}}, "Si_O_Si_bridges": 41, "oxygens_on_one_Si": 14, "O_O_bonds": 0}, "structure_from_the_learned_potentials": {"cell_angstrom": [10.5, 10.5, 29.0], "elements": "Si O O O O O Si O O O O O Si Si O Si O O O Si O O O Si O Si Si Si O O Si Si O Si Si Si O O O Si Si O Si O O Si O O O O O Si O Si O O O O Si O Si O Si O O O O O O O O O O O O O O O Hf Hf O O O O O Hf Hf Hf Hf O O O O O O O Hf O Hf Hf O Hf O Hf Hf O O O O O Hf O O O O O O Hf O O O Hf O O Hf Hf O Hf O O Hf O Hf Hf O Hf O O O O O O Hf Hf O Na Na Na O O O Mo Na O O Na O O Na O Mo", "tags": "11011111001111111000010010000111011000100000100000101010101000101110011111122212122121211121221121222221222111211212211212111112221221221112221111111111111111111", "positions_angstrom": [[10.37, 10.439, 16.365], [9.503, 2.48, 13.904], [5.498, 1.942, 7.863], [7.737, 7.069, 11.368], [3.541, 0.784, 12.497], [2.929, 8.341, 13.022], [2.043, 6.279, 9.392], [3.806, 2.831, 17.809], [8.62, 5.064, 6.764], [3.021, 6.167, 8.07], [4.1, 3.297, 11.972], [5.979, 1.443, 11.606], [6.47, 8.044, 11.058], [7.097, 0.436, 12.202], [3.451, 5.697, 12.802], [5.599, 5.579, 16.295], [2.857, 6.838, 10.651], [2.45, 4.68, 5.861], [6.457, 4.384, 8.092], [3.416, 8.642, 6.325], [3.221, 0.674, 7.503], [8.207, 5.69, 9.334], [1.993, 8.897, 7.121], [6.089, 3.212, 7.041], [1.478, 3.865, 11.918], [8.752, 9.887, 7.386], [2.376, 6.126, 6.555], [6.188, 8.374, 7.876], [5.011, 3.895, 6.038], [3.878, 1.568, 9.982], [2.904, 4.15, 12.666], [4.38, 1.752, 11.519], [9.232, 0.253, 6.086], [8.174, 5.47, 10.953], [0.449, 3.951, 10.623], [0.744, 7.982, 7.647], [3.233, 3.182, 7.856], [9.786, 8.64, 7.558], [0.952, 7.467, 9.159], [7.53, 5.58, 7.88], [8.826, 3.444, 6.665], [0.48, 1.343, 7.704], [0.002, 1.269, 6.144], [3.533, 9.895, 5.294], [1.315, 4.832, 9.556], [3.462, 3.5, 6.257], [7.404, 2.807, 6.194], [4.726, 8.61, 7.258], [8.807, 0.345, 8.705], [3.287, 2.171, 5.35], [2.876, 1.025, 15.49], [3.953, 1.818, 8.405], [9.532, 10.152, 17.798], [2.821, 0.724, 5.897], [2.669, 3.71, 14.195], [9.991, 2.781, 5.737], [5.131, 7.397, 11.748], [9.069, 2.975, 8.207], [3.53, 7.19, 12.072], [6.768, 6.92, 7.458], [9.789, 1.638, 8.764], [0.836, 6.633, 6.717], [2.648, 4.584, 15.574], [7.237, 9.408, 7.212], [6.716, 9.432, 11.834], [0.001, 2.428, 10.107], [7.318, 4.562, 11.903], [3.229, 7.18, 5.644], [1.272, 0.677, 5.383], [9.286, 10.241, 15.122], [6.845, 4.53, 16.375], [6.189, 8.413, 9.502], [4.172, 4.852, 16.002], [8.731, 5.325, 20.078], [5.984, 8.476, 19.41], [10.068, 5.314, 23.656], [2.011, 5.32, 23.696], [7.58, 3.572, 21.888], [2.172, 1.84, 17.236], [0.863, 0.064, 23.276], [6.802, 9.269, 16.524], [10.106, 3.564, 21.699], [2.013, 8.813, 23.696], [8.314, 7.11, 18.194], [4.813, 5.326, 23.638], [0.072, 0.319, 19.592], [3.444, 8.818, 22.161], [10.215, 3.647, 19.593], [0.262, 5.482, 16.795], [3.537, 8.855, 20.0], [4.815, 1.825, 23.639], [9.46, 5.737, 15.484], [10.105, 7.066, 21.7], [4.854, 7.07, 21.679], [1.014, 2.24, 19.155], [6.647, 0.361, 18.823], [8.696, 5.322, 22.184], [0.364, 7.336, 17.607], [8.696, 1.822, 22.183], [0.864, 7.066, 23.278], [7.582, 7.074, 21.888], [6.104, 0.074, 23.271], [4.813, 8.823, 23.635], [2.678, 10.322, 13.953], [0.865, 3.565, 23.278], [2.325, 0.066, 21.878], [4.853, 3.569, 21.683], [1.787, 0.148, 18.393], [4.254, 10.223, 17.589], [3.79, 5.295, 19.988], [6.106, 3.573, 23.271], [9.282, 4.047, 17.805], [0.664, 0.289, 13.334], [7.253, 5.323, 23.7], [3.966, 1.683, 20.101], [2.328, 3.569, 21.881], [10.069, 8.822, 23.655], [7.642, 9.109, 18.512], [3.374, 7.463, 17.727], [2.015, 1.815, 23.696], [0.789, 8.737, 19.681], [6.106, 7.073, 23.268], [6.513, 3.686, 19.104], [0.66, 5.385, 19.183], [4.482, 7.107, 19.333], [7.594, 5.117, 18.254], [9.127, 1.784, 20.003], [3.445, 1.818, 22.164], [7.256, 1.825, 23.706], [7.578, 0.075, 21.889], [4.602, 3.503, 19.445], [7.253, 8.825, 23.702], [3.444, 5.321, 22.163], [1.852, 8.675, 17.941], [2.325, 7.069, 21.876], [8.696, 8.824, 22.182], [8.831, 8.917, 20.086], [8.729, 0.632, 11.809], [1.82, 5.962, 15.468], [4.852, 0.072, 21.682], [10.073, 1.815, 23.652], [10.104, 0.062, 21.697], [10.024, 7.087, 19.52], [4.878, 10.413, 19.595], [5.812, 6.698, 15.194], [9.95, 4.756, 13.555], [5.967, 5.753, 13.139], [7.767, 2.036, 17.906], [5.966, 1.435, 16.005], [0.275, 1.473, 16.422], [9.761, 4.93, 11.199], [5.39, 10.331, 16.186], [7.033, 2.972, 14.567], [1.648, 3.806, 16.615], [4.531, 9.618, 14.784], [3.599, 7.4, 15.22], [5.665, 6.085, 17.904], [1.132, 9.422, 16.092], [7.996, 7.442, 15.476], [7.376, 0.697, 13.773], [9.447, 0.815, 13.563]]}, "structure_after_r2SCAN": {"cell_angstrom": [10.5, 10.5, 29.0], "elements": "Si O O O O O Si O O O O O Si Si O Si O O O Si O O O Si O Si Si Si O O Si Si O Si Si Si O O O Si Si O Si O O Si O O O O O Si O Si O O O O Si O Si O Si O O O O O O O O O O O O O O O Hf Hf O O O O O Hf Hf Hf Hf O O O O O O O Hf O Hf Hf O Hf O Hf Hf O O O O O Hf O O O O O O Hf O O O Hf O O Hf Hf O Hf O O Hf O Hf Hf O Hf O O O O O O Hf Hf O Na Na Na O O O Mo Na O O Na O O Na O Mo", "tags": "11011111001111111000010010000111011000100000100000101010101000101110011111122212122121211121221121222221222111211212211212111112221221221112221111111111111111111", "positions_angstrom": [[10.078, 9.486, 16.244], [9.859, 1.782, 13.783], [5.498, 1.942, 7.863], [7.734, 6.919, 11.36], [3.641, 0.457, 12.357], [2.928, 7.86, 12.992], [1.969, 6.167, 9.334], [3.496, 1.874, 17.703], [8.62, 5.064, 6.764], [3.021, 6.167, 8.07], [4.185, 3.012, 11.969], [6.068, 1.162, 11.493], [6.41, 7.818, 11.068], [7.092, 0.122, 12.208], [3.433, 5.291, 12.846], [5.314, 4.652, 16.193], [2.756, 6.432, 10.686], [2.45, 4.68, 5.861], [6.457, 4.384, 8.092], [3.416, 8.642, 6.325], [3.221, 0.674, 7.503], [8.333, 5.725, 9.254], [1.993, 8.897, 7.121], [6.089, 3.212, 7.041], [1.534, 3.707, 11.689], [8.752, 9.887, 7.386], [2.376, 6.126, 6.555], [6.188, 8.374, 7.876], [5.011, 3.895, 6.038], [3.894, 1.454, 9.946], [2.884, 3.768, 12.57], [4.482, 1.488, 11.456], [9.232, 0.253, 6.086], [8.188, 5.372, 10.84], [0.407, 3.885, 10.507], [0.744, 7.982, 7.647], [3.233, 3.182, 7.856], [9.786, 8.64, 7.558], [0.985, 7.453, 9.159], [7.53, 5.58, 7.88], [8.826, 3.444, 6.665], [0.48, 1.343, 7.704], [0.002, 1.269, 6.144], [3.533, 9.895, 5.294], [1.147, 4.758, 9.351], [3.462, 3.5, 6.257], [7.404, 2.807, 6.194], [4.726, 8.61, 7.258], [8.807, 0.345, 8.705], [3.287, 2.171, 5.35], [2.53, 0.213, 15.346], [3.953, 1.818, 8.405], [9.216, 9.127, 17.654], [2.821, 0.724, 5.897], [2.468, 3.057, 13.95], [9.991, 2.781, 5.737], [5.114, 6.976, 11.64], [9.069, 2.975, 8.207], [3.552, 6.737, 12.036], [6.768, 6.92, 7.458], [9.789, 1.638, 8.764], [0.836, 6.633, 6.717], [2.406, 3.665, 15.464], [7.237, 9.408, 7.212], [6.494, 9.144, 11.976], [-0.044, 2.34, 10.116], [7.214, 4.317, 11.451], [3.229, 7.18, 5.644], [1.272, 0.677, 5.383], [9.193, 9.465, 14.836], [6.603, 3.669, 16.26], [6.17, 8.329, 9.522], [3.915, 3.875, 15.935], [8.458, 4.261, 19.951], [5.669, 7.412, 19.254], [9.798, 4.23, 23.523], [1.741, 4.236, 23.562], [7.309, 2.488, 21.754], [1.91, 0.821, 17.159], [0.593, -1.019, 23.143], [6.688, 8.269, 16.374], [9.835, 2.48, 21.565], [1.742, 7.73, 23.562], [8.029, 6.041, 18.062], [4.542, 4.242, 23.504], [-0.197, -0.75, 19.465], [3.173, 7.735, 22.028], [9.915, 2.569, 19.47], [0.001, 4.405, 16.697], [3.233, 7.796, 19.868], [4.544, 0.742, 23.506], [9.204, 4.55, 15.352], [9.835, 5.982, 21.566], [4.584, 5.987, 21.545], [0.754, 1.202, 19.085], [6.335, -0.728, 18.659], [8.426, 4.238, 22.05], [0.056, 6.271, 17.487], [8.425, 0.738, 22.05], [0.593, 5.983, 23.144], [7.311, 5.99, 21.754], [5.834, -1.01, 23.137], [4.543, 7.739, 23.502], [2.769, 9.813, 13.664], [0.594, 2.482, 23.144], [2.055, -1.018, 21.744], [4.583, 2.485, 21.549], [1.537, -0.897, 18.307], [4.025, 9.359, 17.385], [3.482, 4.234, 19.866], [5.835, 2.489, 23.137], [8.945, 2.946, 17.671], [0.722, -0.483, 13.091], [6.983, 4.24, 23.567], [3.692, 0.613, 19.954], [2.057, 2.485, 21.747], [9.798, 7.738, 23.522], [7.348, 8.021, 18.384], [3.089, 6.462, 17.58], [1.745, 0.731, 23.562], [0.49, 7.681, 19.546], [5.835, 5.99, 23.134], [6.224, 2.625, 19.0], [0.354, 4.294, 19.001], [4.157, 6.051, 19.203], [7.283, 4.07, 18.165], [8.849, 0.706, 19.876], [3.174, 0.735, 22.03], [6.986, 0.741, 23.572], [7.307, -1.009, 21.756], [4.317, 2.457, 19.341], [6.983, 7.741, 23.568], [3.173, 4.237, 22.03], [1.531, 7.637, 17.792], [2.054, 5.985, 21.743], [8.425, 7.741, 22.048], [8.546, 7.836, 19.948], [8.714, 0.055, 11.717], [1.547, 5.032, 15.418], [4.582, -1.012, 21.549], [9.803, 0.732, 23.518], [9.833, -1.022, 21.563], [9.735, 6.032, 19.385], [4.554, 9.337, 19.437], [5.495, 5.803, 15.124], [10.201, 4.136, 13.423], [5.806, 4.856, 12.968], [7.528, 0.949, 17.998], [6.074, 0.586, 16.132], [-0.031, 0.519, 16.441], [9.765, 4.83, 11.198], [5.397, 9.525, 16.178], [7.975, 2.326, 15.176], [1.4, 2.785, 16.407], [4.604, 9.188, 14.63], [3.298, 6.582, 15.095], [5.373, 5.066, 17.83], [0.795, 8.425, 16.05], [7.749, 6.309, 15.374], [7.469, 0.491, 13.716], [9.562, 0.149, 13.401]]}, "run_times": ["melt and quench of 2 cells with the learned potential PET-MAD, 64 runs (161 atoms): 1,928 to 7,036 s each on 4 vCPUs (AMD EPYC, Intel Xeon).", "r²SCAN relaxation, 127 runs (161 atoms): 103 to 718 s each on 16 vCPUs (AMD EPYC, Intel Xeon).", "HSE06 single point, 4 runs (161 atoms): 745 to 790 s each on 16 vCPUs (AMD EPYC, Intel Xeon)."]}